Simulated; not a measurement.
{"series": "Ions by the loss of L from PdL (L neutral), in the gas", "what_changes": "the ligand L", "about": "These values are gathered from the members' own records, and the series may have further members that aren't given here. A pair of members is compared in the methods that have both. The methods disagree on it if two put it in opposite orders, each by more than any stated margin, and it's otherwise too close to tell if one is within that margin. Signs are counted likewise. A percentage is null where the mean size is within the margin. Agreement between methods doesn't show that they're right.", "quantities": [{"quantity": "the threshold at 0 K of dissociative ionisation, in eV", "methods_and_checks": ["A threshold is the least energy that an electron has to bring for the parts at rest, with no barrier or resonance calculated, and a negative one means that the step gives out energy. Single points in PySCF, in a triple-zeta basis with diffuse functions (quadruple zeta for CCSD(T)), on ωB97X-D3(BJ) structures, with a shared spin–orbit shift and, unless the value is vertical, zero-point energy. A member may never have been made. Each ion has the lowest form that any start reached. Other isomers weren't searched for, and may lie lower. The check that follows covers only the members that are marked as within it. On 16 measured thresholds of dissociative ionisation (of halomethanes, three hydrides and three carbonyls), ωB97M-V is off by a mean of 0.25 eV (2.1%), which passes the limit of 3% that was set beforehand, as do its trends."], "members": [{"member": "e⁻ + Pd(CO) → Pd⁺ + CO + 2 e⁻ (L = CO, carbonyl)", "note": "CCSD(T) is unsure, since its triples move it by 0.60 eV for this value.", "ωB97M-V": 9.8, "PBE0-D3(BJ)": 10.26, "r²SCAN-D4": 10.74, "B2GP-PLYP-D3(BJ)": 10.3, "CCSD(T)": 10.1}, {"member": "e⁻ + Pd(PF3) → Pd⁺ + PF3 + 2 e⁻ (L = PF3, trifluorophosphine)", "ωB97M-V": 9.98, "PBE0-D3(BJ)": 10.32, "r²SCAN-D4": 10.77, "B2GP-PLYP-D3(BJ)": 10.43, "CCSD(T)": 10.29}, {"member": "e⁻ + Pd(PMe3) → Pd⁺ + PMe3 + 2 e⁻ (L = PMe3, trimethylphosphine)", "note": "ωB97M-V is 0.38 eV from CCSD(T) for this value, so the main value is unsure.", "ωB97M-V": 10.01, "PBE0-D3(BJ)": 10.39, "r²SCAN-D4": 10.8, "B2GP-PLYP-D3(BJ)": 10.55, "CCSD(T)": 10.39}], "agreement": {"margin": 0.05, "all methods": {"on_each_member's_sign": {"agree": 3, "disagree": 0}, "on_each_pair's_order": {"agree": 1, "disagree": 0, "too_close_to_tell": 2}}, "PBE0-D3(BJ) against ωB97M-V": {"on_each_member's_sign": {"agree": 3, "disagree": 0}, "on_each_pair's_order": {"agree": 2, "disagree": 0, "too_close_to_tell": 1}, "mean_difference": 0.393, "mean_absolute_difference_as_percent_of_the_mean_size": 4.0, "mean_absolute_difference_in_changes_between_members_as_percent_of_their_mean_size": 57.1}, "r²SCAN-D4 against ωB97M-V": {"on_each_member's_sign": {"agree": 3, "disagree": 0}, "on_each_pair's_order": {"agree": 1, "disagree": 0, "too_close_to_tell": 2}, "mean_difference": 0.84, "mean_absolute_difference_as_percent_of_the_mean_size": 8.5, "mean_absolute_difference_in_changes_between_members_as_percent_of_their_mean_size": 71.4}, "B2GP-PLYP-D3(BJ) against ωB97M-V": {"on_each_member's_sign": {"agree": 3, "disagree": 0}, "on_each_pair's_order": {"agree": 2, "disagree": 0, "too_close_to_tell": 1}, "mean_difference": 0.497, "mean_absolute_difference_as_percent_of_the_mean_size": 5.0, "mean_absolute_difference_in_changes_between_members_as_percent_of_their_mean_size": 42.9}, "CCSD(T) against ωB97M-V": {"on_each_member's_sign": {"agree": 3, "disagree": 0}, "on_each_pair's_order": {"agree": 2, "disagree": 0, "too_close_to_tell": 1}, "mean_difference": 0.33, "mean_absolute_difference_as_percent_of_the_mean_size": 3.3, "mean_absolute_difference_in_changes_between_members_as_percent_of_their_mean_size": 38.1}}}, {"quantity": "the threshold at 0 K of dissociative attachment, with the electron on what remains, in eV", "methods_and_checks": ["A threshold is the least energy that an electron has to bring for the parts at rest, with no barrier or resonance calculated, and a negative one means that the step gives out energy. Single points in PySCF, in a triple-zeta basis with diffuse functions (quadruple zeta for CCSD(T)), on ωB97X-D3(BJ) structures, with a shared spin–orbit shift and, unless the value is vertical, zero-point energy. A member may never have been made. Each ion has the lowest form that any start reached. Other isomers weren't searched for, and may lie lower. Thresholds of attachment aren't checked against measurements."], "members": [{"member": "e⁻ + Pd(CO) → Pd⁻ + CO (L = CO, carbonyl)", "ωB97M-V": 1.32, "PBE0-D3(BJ)": 1.4, "r²SCAN-D4": 1.64, "B2GP-PLYP-D3(BJ)": 1.53, "CCSD(T)": 1.33}, {"member": "e⁻ + Pd(PF3) → Pd⁻ + PF3 (L = PF3, trifluorophosphine)", "ωB97M-V": 1.5, "PBE0-D3(BJ)": 1.47, "r²SCAN-D4": 1.67, "B2GP-PLYP-D3(BJ)": 1.66, "CCSD(T)": 1.52}, {"member": "e⁻ + Pd(PMe3) → Pd⁻ + PMe3 (L = PMe3, trimethylphosphine)", "ωB97M-V": 1.53, "PBE0-D3(BJ)": 1.53, "r²SCAN-D4": 1.7, "B2GP-PLYP-D3(BJ)": 1.78, "CCSD(T)": 1.62}], "agreement": {"margin": 0.05, "all methods": {"on_each_member's_sign": {"agree": 3, "disagree": 0}, "on_each_pair's_order": {"agree": 1, "disagree": 0, "too_close_to_tell": 2}}, "PBE0-D3(BJ) against ωB97M-V": {"on_each_member's_sign": {"agree": 3, "disagree": 0}, "on_each_pair's_order": {"agree": 2, "disagree": 0, "too_close_to_tell": 1}, "mean_difference": 0.0167, "mean_absolute_difference_as_percent_of_the_mean_size": 2.5, "mean_absolute_difference_in_changes_between_members_as_percent_of_their_mean_size": 52.4}, "r²SCAN-D4 against ωB97M-V": {"on_each_member's_sign": {"agree": 3, "disagree": 0}, "on_each_pair's_order": {"agree": 1, "disagree": 0, "too_close_to_tell": 2}, "mean_difference": 0.22, "mean_absolute_difference_as_percent_of_the_mean_size": 15.2, "mean_absolute_difference_in_changes_between_members_as_percent_of_their_mean_size": 71.4}, "B2GP-PLYP-D3(BJ) against ωB97M-V": {"on_each_member's_sign": {"agree": 3, "disagree": 0}, "on_each_pair's_order": {"agree": 2, "disagree": 0, "too_close_to_tell": 1}, "mean_difference": 0.207, "mean_absolute_difference_as_percent_of_the_mean_size": 14.3, "mean_absolute_difference_in_changes_between_members_as_percent_of_their_mean_size": 42.9}, "CCSD(T) against ωB97M-V": {"on_each_member's_sign": {"agree": 3, "disagree": 0}, "on_each_pair's_order": {"agree": 2, "disagree": 0, "too_close_to_tell": 1}, "mean_difference": 0.04, "mean_absolute_difference_as_percent_of_the_mean_size": 2.8, "mean_absolute_difference_in_changes_between_members_as_percent_of_their_mean_size": 38.1}}}]}